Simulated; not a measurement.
{"formula": "RhTa3S6", "space_group": "P6_322", "property": "plasma frequency and Fermi velocity", "method": {"name": "r²SCAN", "program": "The DFT code and BoltzTraP2 26.3.1", "known_error": "In our tests on 28 metals, its plasma frequencies missed the measured ones by 13% in the median and were mostly too high, most of all in the magnets Fe and FeSn, at 1.7 and 2.6 times the measured."}, "notes": ["BoltzTraP2 interpolated the bands from 816 irreducible k-points. The sums over the Fermi surface are at 300 K, without spin–orbit coupling. The plasma frequency is Drude's, unscreened. All electrons are taken to have one mean free path λ, which isn't calculated. Correlations that make electrons heavier are left out."], "structure": {"cell": {"a": 5.756, "c": 12.072}, "sites": [["Rh", "2c", "1/3", "2/3", 0.25], ["Ta", "2a", 0, 0, 0], ["Ta", "4f", "1/3", "2/3", 0.5038], ["S", "12i", 0.0014, 0.3323, 0.8702]], "relaxed_in": "r²SCAN", "starting_structure": "a calculated one from the Materials Project"}, "values": {"plasma_frequency_eV": 1.5, "rms_fermi_velocity_1e5_m_per_s": 2.22, "resistivity_times_mean_free_path_1e-16_ohm_m2": 53.8, "lowest_plasma_frequency_eV": 1.43, "highest_plasma_frequency_eV": 1.61, "resistivity_times_mean_free_path_along_best_axis_1e-16_ohm_m2": 47.4, "resistivity_times_mean_free_path_along_worst_axis_1e-16_ohm_m2": 57.7}, "ground_state": {"method": "r²SCAN", "program": "dft", "energy_above_hull_meV_per_atom": 0, "magnetic_order": "none"}, "notes_on_the_results": {"notes": ["The plasma frequency is 1.43 eV in the ab plane and 1.61 along c, with a root mean square of 1.50. On their own k-mesh, these sums have 0.30 states per eV and atom at the Fermi level.", "The resistivity times λ is 57.7 × 10⁻¹⁶ Ω m² in the ab plane and 47.4 along c, with a harmonic mean of 53.8."]}, "run_times": {"this_property": ["r²SCAN single point with band energies, 9 runs (20 atoms, 196 k-points): from 16 s (bands at 30 k-points) to 78 s (bands at 816 k-points) on 16 vCPUs (AMD EPYC), summing to 8.2 min.", "BoltzTraP2, band interpolation and Boltzmann transport, 5 runs (20 atoms, 6 bands): from 3 s (30 irreducible k-points) to 6 s (816 irreducible k-points) on 4 vCPUs (AMD EPYC), summing to 19 s.", "Together these used 2.2 vCPU-hours."]}}